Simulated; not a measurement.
{"property": "migration barrier of a dopant or an impurity", "host": "Mo", "host_structure": "bcc", "guest": "Ti", "defect": "Ti on a site of Mo, paired with a vacancy of Mo", "definition": "The highest point of the lowest path that was found on which the guest can travel without end in at least one direction, counted from the defect's lowest form (a form is a relaxed local minimum). As for diffusion in equilibrium, the path needn't pass through that form, though a guest that starts there has to get out of it first. Only paths on which the vacancy stays within 4.5 Å of the guest's site count, so the path has any way that the vacancy needs round the guest as well as their exchange. It leaves out the energy to form the vacancy.", "method": "Plane-wave PAW DFT in our DFT code, on the host's r²SCAN lattice, with the supercell fixed and all atoms free. Forms were relaxed from many starts and joined by climbing-image elastic bands, in r²SCAN at 420 eV, in 128 sites with 2×2×2 k-points. In all it took 11 relaxations and 12 bands in r²SCAN. r²SCAN's barrier is from single points on the deciding structures, at 520 eV with 4×4×4 k-points. It has no spin polarisation. There is no zero-point, thermal, spin–orbit or added dispersion term.", "known_errors": "r²SCAN missed 10 measured activation energies of solutes in Cu and Al by 0.23 eV on average (at worst 0.56 too low). No other host was checked. The search can miss a lower form or path. A second one, with other random starts and twice the effort, moved 3 of 97 barriers by over 0.1 eV. VASP, on the same structures, came within 0.02 eV of 18 r²SCAN barriers of closed-shell defects in hosts with a gap, on average, and 0.11 at worst.", "migration_barrier_eV": {"r2SCAN": 1.52}, "r2SCAN_barrier_is_for_travel": "in all three dimensions", "highest_hop_in_which_the_guest_moves": {"top_over_the_lowest_form_eV": {"r2SCAN": 1.25}, "top_over_its_own_lower_end_in_r2SCAN_as_relaxed_eV": 1.09}, "diffusion_by_thermal_vacancies": {"about": "The activation energy is the formation energy, less the binding (positive if they attract), plus the migration barrier, all in r²SCAN.", "r2SCAN_vacancy_formation_eV": 3.07, "r2SCAN_binding_of_the_lowest_pair_eV": -0.07, "r2SCAN_activation_energy_eV": 4.66}, "directions": {"about": "These are r²SCAN's as relaxed, and those by extent count from form A. Directions and planes are in the conventional cell, and stand for their equivalents, which together may span more dimensions than one path does. All but the lowest had a lighter search, and so are upper bounds.", "r2SCAN_barriers_by_extent_of_travel_eV": {"in all three dimensions": 1.48}}, "path": {"about": "Structures and energies here are r²SCAN's as relaxed, before the final single points, and energies count from form A. A letter stands for all of a form's copies by symmetry, and a hop may be taken either way. Up to five of the lowest forms are listed, with those on the path. Other atoms than those named may lie well off their sites.", "forms": {"A": {"r2SCAN_energy_eV": 0.0, "is": "Ti on a site of Mo, with a site of Mo empty 4.5 Å from its own. Nearest to the guest are 8 Mo at 2.74 to 2.75 Å and 6 Mo at 3.13 to 3.15 Å."}, "B": {"r2SCAN_energy_eV": 0.13, "is": "Ti on a site of Mo, with a site of Mo empty 2.7 Å from its own. Nearest to the guest are 7 Mo at 2.72 to 2.82 Å and 6 Mo at 3.09 to 3.18 Å."}, "C": {"r2SCAN_energy_eV": 0.24, "is": "Ti on a site of Mo, with a site of Mo empty 3.1 Å from its own. Nearest to the guest are 8 Mo at 2.73 to 2.75 Å and 5 Mo at 3.13 to 3.17 Å."}}, "hops": [{"hop": 1, "between": ["B", "A"], "largest_moves": "Mo by 2.7 Å", "r2SCAN_energies_along_it_eV": [0.13, 0.48, 1.26, 1.45, 1.48, 1.26, 0.44, 0.0], "is_the_highest": true}, {"hop": 2, "between": ["B", "B"], "largest_moves": "Ti by 2.5 Å", "r2SCAN_energies_along_it_eV": [0.13, 0.46, 1.08, 1.22, 1.07, 0.45, 0.13]}], "a_sequence_of_hops_that_repeats": [1, 2, 1], "at_the_highest_saddle": "Nearest to the guest are 7 Mo at 2.71 to 2.79 Å and 7 Mo at 3.12 to 3.25 Å."}, "r2SCAN_as_relaxed_by_sites_in_the_supercell_eV": {"128": 1.48}, "structures": {"about": "The cells are the host's r²SCAN ones. The atoms are those within 4.5 Å of the guest, in Å from it, as r²SCAN relaxed them. The saddle needn't lie beside the lowest form.", "space_group": "Im-3m (229)", "conventional_cell_ang": [[3.151, 0.0, 0.0], [0.0, 3.151, 0.0], [0.0, 0.0, 3.151]], "supercell_ang": [[0.0, 12.605, 0.0], [12.605, 0.0, 0.0], [0.0, 0.0, -12.605]], "lowest_form": ["Ti 0.00 0.00 0.00", "Mo 1.59 1.59 -1.57", "Mo 1.59 1.59 1.57", "Mo -1.59 1.58 1.58", "Mo -1.59 1.58 -1.58", "Mo 1.58 -1.59 -1.58", "Mo 1.58 -1.59 1.58", "Mo -1.59 -1.59 -1.58", "Mo -1.59 -1.59 1.58", "Mo 0.00 0.00 3.13", "Mo 0.00 0.00 -3.13", "Mo 0.03 3.13 0.00", "Mo 3.13 0.03 0.00", "Mo -3.15 -0.01 0.00", "Mo -0.01 -3.15 0.00", "Mo 0.00 3.15 -3.15", "Mo 3.15 0.00 -3.15", "Mo 0.00 3.15 3.15", "Mo 3.15 0.00 3.15", "Mo -3.16 3.15 0.00", "Mo 3.15 -3.16 0.00", "Mo -3.16 -0.01 -3.15", "Mo -3.16 -0.01 3.15", "Mo -0.01 -3.16 3.15", "Mo -0.01 -3.16 -3.15", "Mo -3.16 -3.16 0.00"], "highest_saddle": ["Ti 0.00 0.00 0.00", "Mo 1.54 -1.61 -1.54", "Mo -1.59 1.57 -1.56", "Mo 1.56 1.57 1.59", "Mo -1.63 -1.60 -1.54", "Mo 1.54 -1.60 1.63", "Mo -1.61 1.56 1.61", "Mo -1.61 -1.60 1.61", "Mo -0.02 3.12 0.02", "Mo -0.10 -0.03 -3.13", "Mo 3.13 -0.03 0.10", "Mo -0.04 -3.15 0.04", "Mo -0.04 -0.01 3.17", "Mo -3.17 -0.01 0.04", "Mo 2.21 0.90 -2.21", "Mo -0.01 3.12 -3.11", "Mo 3.11 3.12 0.01", "Mo -0.04 -3.17 -3.11", "Mo 3.12 -3.17 0.04", "Mo -3.19 3.14 0.03", "Mo -0.03 3.14 3.19", "Mo 3.12 -0.01 3.22", "Mo -3.22 -0.01 -3.12", "Mo -3.20 -3.16 0.04", "Mo -0.04 -3.16 3.20"]}, "warnings_in_any_run_including_those_set_aside": {"cutoff_below_recommended": "The cutoff of 420 eV is below the recommended 500 eV."}, "run_times": ["a stretch of the search, which is many r²SCAN relaxations and elastic bands, in our DFT code, 3 runs (127 atoms): 834 to 6,217 s each on 32 vCPUs (AMD EPYC).", "r²SCAN single point, at the higher cutoff and on the finer mesh, in our DFT code, 6 runs (127 atoms): 292 to 392 s each on 16 vCPUs (AMD EPYC).", "r²SCAN single point, at the higher cutoff and on the finer mesh, in our DFT code, 6 runs (127 atoms): 554 to 639 s each on 32 vCPUs (AMD EPYC).", "r²SCAN relaxation and single point of a cell without the pair, in our DFT code, 3 runs (127 to 128 atoms): 394 to 529 s each on 16 vCPUs (AMD EPYC).", "r²SCAN relaxation and single point of a cell without the pair, in our DFT code, 3 runs (127 to 128 atoms): 544 to 641 s each on 32 vCPUs (AMD EPYC)."]}